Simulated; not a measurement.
{"case": "Se in place of Ge or Si at the interface of SiO₂ on Si₀.₅Ge₀.₅(001)", "method": "The results below are calculated by density functional theory, and not measured. Each follows the name of its functional. The learned potential PET-MAD relaxed 354 starting structures. From its lowest, undistorted sites and displacements of the best, r²SCAN in our DFT code (PAW, 500 eV, Gaussian smearing of 0.1 eV) relaxed 41 to 0.02 eV/Å on a shifted 3×3 k-mesh, and gave the listed sites' values on 5×5. The slab has a dipole correction. Its two ends are held, at the distance that PET-MAD's relaxation or else the clean cell gave, unless r²SCAN's stress across it was over 0.3 GPa and so reset that. HSE06, also in our DFT code, ran on the whole cell at r²SCAN's structures. Its value is its difference from r²SCAN on 3×3, added to r²SCAN's. Taking that on 2×2 instead moves the energies and shifts that are given by up to 0.01 eV. For the lower density, only each region's lowest site, and any undistorted rival of a distorted one, were relaxed again by r²SCAN in a wider cell, with spin where they had it and values on 3×3. The meshes leave a change of under about 0.03 eV between the densities unresolved. A site has spin only where a moment is given. Nothing has spin–orbit coupling.", "check_against_measurements": "This method failed its check against measurements: at Si/SiO₂, r²SCAN missed six segregation energies from silicon's interior by 0.46 eV (root mean square), binding all five donors and acceptors 0.4 to 0.5 eV too weakly, and HSE06 did no better. Four energies that involve the oxide's interior put the dopant 2.5 to 4.6 eV too high there, and five potential steps missed measured changes in the band offset, mostly at unknown densities of dopant, by 1.06 eV, against 0.64 eV for guessing no change. No measurement tested the offsets themselves, which site is lowest, or any interface but SiO₂ on Si and on SiC.", "numerical_checks": "In 13 cases at insulators, r²SCAN single points in VASP came within 0.06 eV of our DFT code's for one segregation energy each and any shift, and a finer k-mesh moved those by up to 0.03 eV. A longer search found one lower site for that energy, of N by 0.18 eV, and a form of Se in Si that only a dense sheet can take.", "limits": "This is one ordered interface at 0 K, with one dopant atom in each cell. It has no steps, dislocations, vacancies, clusters or second phases, which can dominate a real sample, and nothing tests whether so much of the dopant would dissolve.", "interface": "Calculated figures here are r²SCAN's, unless another method is named. The slab has 30 Å of Si₀.₅Ge₀.₅(001), at r²SCAN's lattice constant (a = 5.549 Å), under 16 Å of SiO₂. The Si₀.₅Ge₀.₅ is an ordered stand-in for the random alloy, in which every atom has two Ge and two Si neighbours. Its top plane was made of pure Si, so that no Ge bonds to O. The oxide is one small network of SiO₄ tetrahedra, of about 2.2 g/cm³ on average, which stands in for the glass but repeats with the cell. The middle of its widest cage is about 3.0 Å from the nearest atom. No bond dangles, and hydrogen closes both outer faces. The cell has four Si atoms that bond both to O and to the semiconductor, with which they are counted. They lie in one plane, and each has two O neighbours. Two O atoms each bridge two of them. It is from 144 networks that were annealed by switching bonds under a model of springs. Of the denser ones, the learned potential PET-MAD picked and annealed four of low energy, and r²SCAN's energies chose among those. A real interface has many local structures, and this is only one. It was relaxed in r²SCAN with its top free, and its outer atoms at both ends are held from then on. Two dozen coolings of 3 ps with PET-MAD, which began at 700 to 1900 K, all returned to it.", "definitions": "The segregation energy is that of the cell with Se on the lowest site found at the interface, less that with it on the lowest found in one side's interior, both in place of Ge or Si. It is negative where the dopant prefers the interface, which reaches from about 3.9 Å under the boundary to 3.4 Å over it. The boundary is the height at which Si₀.₅Ge₀.₅, below, meets SiO₂. The energies in sites count from that lowest site at the interface. Every cell is neutral and has one dopant, so in an interior too the dopants form a sheet. Its carriers can pass to the other side, 1 to 2 nm away, so that reference isn't a bulk crystal's at a set Fermi level. The shift, or potential step, is the rise that the dopant gives to the bands of SiO₂ against those of Si₀.₅Ge₀.₅, from the electrostatic potential at each side's deep atoms. Se was also tried in place of O or as an interstitial, with DFT only where the potential put that near the lowest. Sites that replace different atoms are compared at the chemical potentials that the crystals Si, Ge and SiO₂ set, which is the oxygen-poor limit, with silica or germania in the quartz form.", "warnings": ["Some of these results are doubtful; see the notes after them."], "dopant_density_in_1e14_per_cm2": 1.62, "segregation_energy_eV": {"from the interior of Si₀.₅Ge₀.₅": {"r2SCAN": null, "HSE06": null}, "from the interior of SiO₂": {"r2SCAN": null, "HSE06": null}}, "potential_step_eV": {"r2SCAN": null, "HSE06": null}, "lowest_site_at_the_interface": {"relaxed_in": "r2SCAN", "place": "the second atomic layer of Si₀.₅Ge₀.₅", "sort": "in place of Si", "height_over_the_boundary_A": -1.5, "neighbours": "2 Si at 2.34 Å", "replaces_atom": 8, "an_atom_beside_it_bonds_to_one_beside_its_copy_in_the_next_cell": true, "largest_move_of_another_atom_A": 0.9}, "partition_energy_eV": {"inside SiO₂ less inside Si₀.₅Ge₀.₅": {"r2SCAN": null, "HSE06": null}}, "at_a_lower_density_in_r2SCAN": {"dopant_density_in_1e14_per_cm2": 0.81, "segregation_energy_eV": {"from the interior of Si₀.₅Ge₀.₅": 0.1, "from the interior of SiO₂": null}, "potential_step_eV": -0.14, "neighbours_at_the_interface": "2 Si at 2.52 to 2.64 Å and 2 Ge at 2.55 to 2.63 Å"}, "over_all_sorts_of_site_in_r2SCAN": {"lowest_sort": {"at the interface": "in place of O", "inside Si₀.₅Ge₀.₅": "in place of Ge"}, "segregation_energy_eV": {"from the interior of Si₀.₅Ge₀.₅": -2.27}, "potential_step_eV": -0.04}, "sites": [{"relaxed_in": "r2SCAN", "place": "the interior of Si₀.₅Ge₀.₅", "sort": "in place of Ge", "height_over_the_boundary_A": -14.3, "neighbours": "2 Si at 2.53 Å and 2 Ge at 2.65 to 2.66 Å", "replaces_atom": 41, "counts_as_the_interface": false, "energy_eV": {"r2SCAN": 0.73, "HSE06": 0.89}}, {"relaxed_in": "r2SCAN", "place": "the interior of Si₀.₅Ge₀.₅", "sort": "in place of Si", "height_over_the_boundary_A": -12.9, "neighbours": "2 Si at 2.53 to 2.54 Å and 2 Ge at 2.67 Å", "replaces_atom": 40, "counts_as_the_interface": false, "energy_eV": {"r2SCAN": 0.86}}, {"relaxed_in": "r2SCAN", "place": "the sixth atomic layer of Si₀.₅Ge₀.₅", "sort": "in place of Si", "height_over_the_boundary_A": -7.3, "neighbours": "2 Si at 2.53 to 2.56 Å and 2 Ge at 2.66 Å", "replaces_atom": 21, "counts_as_the_interface": false, "energy_eV": {"r2SCAN": 0.9}, "raises_the_upper_ends_levels_against_the_lowers_by_eV": {"r2SCAN": -0.19}}, {"relaxed_in": "r2SCAN", "place": "the third atomic layer of Si₀.₅Ge₀.₅", "sort": "in place of Si", "height_over_the_boundary_A": -3.3, "neighbours": "1 Si at 2.33 Å and 1 Ge at 2.45 Å", "replaces_atom": 10, "an_atom_beside_it_bonds_to_one_beside_its_copy_in_the_next_cell": true, "largest_move_of_another_atom_A": 1.0, "counts_as_the_interface": true, "energy_eV": {"r2SCAN": 0.52}, "potential_step_eV": {"r2SCAN": null}}, {"relaxed_in": "r2SCAN", "place": "the third atomic layer of Si₀.₅Ge₀.₅", "sort": "in place of Ge", "height_over_the_boundary_A": -3.3, "neighbours": "2 Si at 2.48 to 2.73 Å and 2 Ge at 2.57 to 2.61 Å", "replaces_atom": 11, "counts_as_the_interface": true, "energy_eV": {"r2SCAN": 0.86}, "potential_step_eV": {"r2SCAN": -0.15}}, {"relaxed_in": "r2SCAN", "place": "the second atomic layer of Si₀.₅Ge₀.₅", "sort": "in place of Ge", "height_over_the_boundary_A": -1.8, "neighbours": "2 Si at 2.33 to 2.34 Å", "replaces_atom": 6, "an_atom_beside_it_bonds_to_one_beside_its_copy_in_the_next_cell": true, "largest_move_of_another_atom_A": 0.8, "counts_as_the_interface": true, "energy_eV": {"r2SCAN": 0.21}, "potential_step_eV": {"r2SCAN": null}}, {"relaxed_in": "r2SCAN", "place": "the second atomic layer of Si₀.₅Ge₀.₅", "sort": "in place of Ge", "height_over_the_boundary_A": -1.7, "neighbours": "2 Si at 2.32 to 2.35 Å", "replaces_atom": 7, "an_atom_beside_it_bonds_to_one_beside_its_copy_in_the_next_cell": true, "largest_move_of_another_atom_A": 0.8, "counts_as_the_interface": true, "energy_eV": {"r2SCAN": 0.13}, "potential_step_eV": {"r2SCAN": null}}, {"relaxed_in": "r2SCAN", "place": "the second atomic layer of Si₀.₅Ge₀.₅", "sort": "in place of Si", "height_over_the_boundary_A": -1.5, "neighbours": "2 Si at 2.34 Å", "replaces_atom": 8, "an_atom_beside_it_bonds_to_one_beside_its_copy_in_the_next_cell": true, "largest_move_of_another_atom_A": 0.9, "counts_as_the_interface": true, "energy_eV": {"r2SCAN": 0.0, "HSE06": 0.0}, "potential_step_eV": {"r2SCAN": null, "HSE06": null}}, {"relaxed_in": "r2SCAN", "place": "the second atomic layer of Si₀.₅Ge₀.₅", "sort": "in place of Si", "height_over_the_boundary_A": -1.4, "neighbours": "2 Si at 2.33 to 2.34 Å", "replaces_atom": 5, "moved_off_that_site_A": 0.5, "an_atom_beside_it_bonds_to_one_beside_its_copy_in_the_next_cell": true, "largest_move_of_another_atom_A": 0.9, "counts_as_the_interface": true, "energy_eV": {"r2SCAN": 0.12, "HSE06": 0.16}, "potential_step_eV": {"r2SCAN": null, "HSE06": null}}, {"relaxed_in": "r2SCAN", "place": "the first atomic layer of Si₀.₅Ge₀.₅", "sort": "in place of Si", "height_over_the_boundary_A": 0.0, "neighbours": "2 O at 1.86 to 2.36 Å and 1 Ge at 2.47 Å", "replaces_atom": 3, "moved_off_that_site_A": 0.9, "largest_move_of_another_atom_A": 1.2, "counts_as_the_interface": true, "energy_eV": {"r2SCAN": 2.78}, "potential_step_eV": {"r2SCAN": 0.08}}, {"relaxed_in": "r2SCAN", "place": "the interface", "sort": "in place of O", "height_over_the_boundary_A": 0.8, "neighbours": "2 Si at 2.25 Å", "replaces_atom": 153, "moved_off_that_site_A": 0.8, "counts_as_the_interface": true, "energy_eV": {"r2SCAN": -1.53, "HSE06": -1.44}, "potential_step_eV": {"r2SCAN": -0.04, "HSE06": -0.06}}, {"relaxed_in": "r2SCAN", "place": "the interior of SiO₂", "sort": "in place of Si", "height_over_the_boundary_A": 6.2, "neighbours": "4 O at 1.73 to 1.88 Å", "replaces_atom": 112, "largest_move_of_another_atom_A": 1.3, "counts_as_the_interface": false, "energy_eV": {"r2SCAN": 7.67, "HSE06": 7.58}}, {"relaxed_in": "r2SCAN", "place": "the interior of SiO₂", "sort": "in place of Si", "height_over_the_boundary_A": 6.8, "neighbours": "4 O at 1.72 to 1.91 Å", "replaces_atom": 112, "moved_off_that_site_A": 0.7, "largest_move_of_another_atom_A": 0.6, "counts_as_the_interface": false, "energy_eV": {"r2SCAN": 7.73}, "raises_the_upper_ends_levels_against_the_lowers_by_eV": {"r2SCAN": 0.13}}, {"relaxed_in": "r2SCAN", "place": "the interior of SiO₂", "sort": "in place of O", "height_over_the_boundary_A": 8.0, "neighbours": "2 Si at 2.25 to 2.26 Å", "replaces_atom": 124, "moved_off_that_site_A": 0.9, "counts_as_the_interface": false, "energy_eV": {"r2SCAN": -1.32}}], "change_in_an_electrons_potential_energy": {"about": "In r²SCAN, with the dopant on that lowest site: the median over the other atoms in slices of 4 Å, against the deep atoms of Si₀.₅Ge₀.₅.", "height_over_the_boundary_A": [-29, -25, -22, -18, -14, -10, -6, -2, 2, 6, 10, 14], "eV": [0.0, 0.0, 0.0, 0.0, 0.0, 0.0, -0.06, -0.22, -0.21, -0.19, -0.2, -0.19]}, "why_null": ["For r²SCAN's segregation energy from Si₀.₅Ge₀.₅, HSE06's segregation energy from Si₀.₅Ge₀.₅, r²SCAN's shift, HSE06's shift and a shift in sites: a site's form may exist only in a dense sheet, and no wider cell bore it out.", "For r²SCAN's segregation energy from SiO₂, HSE06's segregation energy from SiO₂, r²SCAN's partition energy, HSE06's partition energy and the lower density's energy from SiO₂: such values for the interior of SiO₂ missed measurements by 2.5 eV or more, so the calculated energies in the oxide are given only in sites."], "structures": {"about": "Cartesian positions in Å, both relaxed in r²SCAN. The doped one has the lowest site at the interface, and began from PET-MAD's relaxed structure. Atoms count from 1.", "cell": [[7.8476, 0.0, 0.0], [0.0, 7.8476, 0.0], [0.0, 0.0, 60.2923]], "boundary_z": 37.01, "held_atoms": [81, 82, 83, 84, 85, 86, 87, 88, 89, 90, 91, 92, 93, 94, 95, 96, 100, 104, 105, 116, 118, 119, 120, 121, 128, 129, 136, 147, 151, 164], "clean": ["Si 3.935 1.485 36.465", "Si 3.934 6.178 36.492", "Si 0.022 1.631 36.516", "Si 7.799 6.354 36.513", "Si 5.907 1.876 35.210", "Ge 5.880 5.977 35.155", "Ge 1.969 1.931 35.192", "Si 1.937 5.871 35.258", "Ge 5.925 3.896 33.881", "Si 5.856 0.029 33.719", "Ge 1.991 7.792 33.775", "Si 1.926 3.933 33.876", "Ge 3.903 3.900 32.489", "Si 3.929 0.024 32.372", "Ge 7.838 7.802 32.385", "Si 0.021 3.930 32.461", "Si 3.930 1.968 31.041", "Ge 3.905 5.878 31.046", "Ge 7.832 1.985 31.045", "Si 0.022 5.831 31.035", "Si 5.863 1.946 29.663", "Ge 5.907 5.883 29.653", "Ge 1.979 1.999 29.646", "Si 1.946 5.841 29.654", "Ge 5.908 3.891 28.256", "Si 5.863 0.013 28.283", "Ge 1.985 7.820 28.283", "Si 1.940 3.941 28.245", "Ge 3.904 3.894 26.869", "Si 3.944 0.013 26.889", "Ge 7.826 7.821 26.893", "Si 0.017 3.939 26.867", "Si 3.944 1.930 25.491", "Ge 3.903 5.905 25.492", "Ge 7.826 1.972 25.492", "Si 0.017 5.866 25.491", "Si 5.866 1.933 24.104", "Ge 5.906 5.907 24.102", "Ge 1.983 1.974 24.104", "Si 1.941 5.864 24.106", "Ge 5.907 3.897 22.720", "Si 5.865 0.016 22.711", "Ge 1.983 7.820 22.713", "Si 1.941 3.939 22.720", "Ge 3.901 3.898 21.332", "Si 3.943 0.016 21.325", "Ge 7.826 7.822 21.326", "Si 0.019 3.939 21.331", "Si 3.942 1.939 19.941", "Ge 3.902 5.902 19.941", "Ge 7.826 1.980 19.941", "Si 0.019 5.861 19.941", "Si 5.865 1.939 18.554", "Ge 5.906 5.903 18.552", "Ge 1.982 1.981 18.552", "Si 1.941 5.862 18.554", "Ge 5.907 3.898 17.164", "Si 5.864 0.017 17.167", "Ge 1.983 7.822 17.166", "Si 1.940 3.941 17.165", "Ge 3.901 3.900 15.779", "Si 3.943 0.017 15.777", "Ge 7.824 7.824 15.780", "Si 0.019 3.941 15.776", "Si 3.941 1.941 14.391", "Ge 3.903 5.904 14.390", "Ge 7.827 1.979 14.390", "Si 0.017 5.865 14.391", "Si 5.864 1.942 13.008", "Ge 5.907 5.904 12.999", "Ge 1.983 1.980 12.999", "Si 1.940 5.866 13.008", "Ge 5.915 3.896 11.613", "Si 5.855 0.023 11.621", "Ge 1.991 7.820 11.613", "Si 1.932 3.947 11.621", "Ge 3.897 3.902 10.248", "Si 3.947 0.019 10.216", "Ge 7.821 7.825 10.248", "Si 0.023 3.943 10.216", "Si 3.924 1.962 8.850", "Ge 3.924 5.886 8.850", "Ge 0.000 1.962 8.850", "Si 0.000 5.886 8.850", "Si 5.886 1.962 7.463", "Ge 5.886 5.886 7.463", "Ge 1.962 1.962 7.463", "Si 1.962 5.886 7.463", "H 5.886 0.808 6.528", "H 5.886 3.116 6.528", "H 5.886 4.697 6.500", "H 5.886 7.075 6.500", "H 1.962 3.151 6.500", "H 1.962 0.773 6.500", "H 1.962 7.040 6.528", "H 1.962 4.732 6.528", "Si 3.317 4.917 39.231", "Si 2.543 6.625 47.849", "Si 4.702 6.402 43.521", "Si 1.276 5.886 52.466", "Si 2.407 2.810 44.075", "Si 6.101 1.882 45.882", "Si 5.127 5.834 49.516", "Si 1.563 0.877 51.573", "Si 4.183 4.765 52.261", "Si 7.362 7.456 44.523", "Si 4.293 2.177 39.441", "Si 2.154 5.763 45.045", "Si 3.389 7.517 41.107", "Si 3.296 1.524 46.653", "Si 0.172 6.763 49.862", "Si 5.273 3.320 43.318", "Si 0.854 0.900 42.207", "Si 5.178 2.858 48.457", "Si 0.302 4.100 38.575", "Si 4.535 1.782 51.199", "Si 6.879 2.539 40.665", "H 0.487 5.499 53.637", "H 5.272 0.819 52.019", "H 4.815 5.151 53.525", "H 0.978 2.011 52.295", "O 3.849 2.551 43.381", "O 1.325 2.146 43.108", "O 6.036 3.032 44.728", "O 1.849 4.416 38.824", "O 2.557 5.582 46.606", "O 3.882 6.501 48.743", "O 3.007 1.284 50.965", "O 4.755 5.722 51.084", "O 6.176 2.803 42.092", "O 2.504 0.290 47.296", "O 5.855 1.844 39.630", "O 2.329 2.160 45.544", "O 5.380 4.380 48.894", "O 4.597 7.319 42.179", "O 0.367 5.742 51.118", "O 0.260 1.508 40.841", "O 7.404 3.920 40.001", "O 7.552 0.121 43.010", "O 7.289 0.845 45.562", "O 0.726 6.501 44.964", "O 0.561 0.410 50.374", "O 3.892 2.276 37.886", "O 5.930 6.730 44.507", "O 3.322 6.622 44.335", "O 2.057 4.368 44.255", "O 1.745 7.447 52.578", "O 3.289 6.204 40.185", "O 1.200 6.335 48.694", "O 6.322 2.523 47.353", "O 2.573 4.925 52.368", "O 7.542 5.377 37.798", "O 0.031 0.067 37.059", "O 2.003 7.670 41.910", "O 5.282 1.914 49.764", "O 6.485 6.703 49.354", "O 0.110 2.722 37.735", "O 4.013 3.675 40.016", "O 3.507 1.010 40.217", "O 4.687 1.076 45.939", "O 4.097 5.304 37.863", "O 3.887 7.760 36.923", "O 4.933 4.870 43.086", "O 4.521 3.218 51.947", "O 3.714 2.624 47.778"], "doped": ["Si 3.973 1.468 36.366", "Si 3.852 6.171 36.459", "Si -0.076 1.690 36.421", "Si 7.700 6.420 36.534", "Si 5.882 1.854 35.010", "Ge 5.819 5.940 35.029", "Ge 1.961 1.997 35.263", "Se 1.794 5.713 35.441", "Ge 5.924 3.873 33.685", "Si 5.842 -0.010 33.545", "Ge 1.975 8.494 33.220", "Si 1.952 3.079 33.155", "Ge 3.985 3.825 32.172", "Si 3.981 0.056 32.102", "Ge 7.779 7.798 32.132", "Si -0.035 3.830 32.171", "Si 4.031 1.932 30.674", "Ge 3.884 5.868 30.819", "Ge 7.702 1.930 30.689", "Si 0.031 5.791 30.813", "Si 5.849 1.909 29.209", "Ge 5.902 5.866 29.412", "Ge 1.964 1.965 29.415", "Si 1.938 5.815 29.399", "Ge 5.901 3.915 27.931", "Si 5.860 -0.061 27.939", "Ge 1.978 7.796 28.018", "Si 1.932 3.906 27.990", "Ge 3.880 3.885 26.577", "Si 3.920 -0.033 26.586", "Ge 7.840 7.776 26.587", "Si 0.026 3.932 26.573", "Si 3.935 1.907 25.208", "Ge 3.872 5.877 25.175", "Ge 7.822 1.950 25.209", "Si 0.032 5.839 25.173", "Si 5.859 1.912 23.817", "Ge 5.898 5.883 23.809", "Ge 1.977 1.955 23.811", "Si 1.933 5.839 23.771", "Ge 5.901 3.874 22.423", "Si 5.859 -0.004 22.418", "Ge 1.977 7.809 22.403", "Si 1.936 3.909 22.405", "Ge 3.901 3.875 21.024", "Si 3.941 0.001 21.021", "Ge 7.816 7.807 21.022", "Si 0.010 3.917 21.024", "Si 3.942 1.921 19.630", "Ge 3.899 5.885 19.637", "Ge 7.816 1.962 19.629", "Si 0.013 5.844 19.637", "Si 5.860 1.924 18.238", "Ge 5.902 5.889 18.244", "Ge 1.978 1.966 18.244", "Si 1.937 5.848 18.249", "Ge 5.904 3.887 16.852", "Si 5.861 0.002 16.853", "Ge 1.980 7.808 16.856", "Si 1.937 3.929 16.856", "Ge 3.897 3.891 15.466", "Si 3.939 0.006 15.464", "Ge 7.822 7.813 15.466", "Si 0.017 3.932 15.463", "Si 3.938 1.932 14.077", "Ge 3.900 5.894 14.074", "Ge 7.826 1.970 14.076", "Si 0.016 5.856 14.075", "Si 5.862 1.936 12.692", "Ge 5.905 5.898 12.682", "Ge 1.981 1.974 12.682", "Si 1.938 5.860 12.689", "Ge 5.914 3.891 11.294", "Si 5.854 0.019 11.302", "Ge 1.991 7.815 11.293", "Si 1.931 3.942 11.301", "Ge 3.896 3.901 9.927", "Si 3.947 0.018 9.895", "Ge 7.820 7.825 9.927", "Si 0.022 3.942 9.895", "Si 3.924 1.962 8.527", "Ge 3.924 5.886 8.527", "Ge 0.000 1.962 8.527", "Si 0.000 5.886 8.527", "Si 5.886 1.962 7.140", "Ge 5.886 5.886 7.140", "Ge 1.962 1.962 7.140", "Si 1.962 5.886 7.140", "H 5.886 0.808 6.205", "H 5.886 3.116 6.205", "H 5.886 4.697 6.177", "H 5.886 7.075 6.177", "H 1.962 3.151 6.177", "H 1.962 0.773 6.177", "H 1.962 7.040 6.205", "H 1.962 4.732 6.205", "Si 3.224 4.857 39.177", "Si 2.541 6.639 47.842", "Si 4.658 6.429 43.465", "Si 1.276 5.886 52.466", "Si 2.406 2.822 44.089", "Si 6.096 1.897 45.879", "Si 5.132 5.831 49.516", "Si 1.563 0.877 51.573", "Si 4.183 4.765 52.261", "Si 7.333 7.482 44.468", "Si 4.295 2.124 39.373", "Si 2.125 5.795 45.008", "Si 3.340 7.477 41.019", "Si 3.299 1.549 46.671", "Si 0.173 6.765 49.861", "Si 5.260 3.346 43.332", "Si 0.851 0.934 42.183", "Si 5.199 2.861 48.464", "Si 0.190 4.136 38.519", "Si 4.535 1.782 51.199", "Si 6.854 2.574 40.676", "H 0.487 5.499 53.637", "H 5.272 0.819 52.019", "H 4.815 5.151 53.525", "H 0.978 2.011 52.295", "O 3.847 2.556 43.390", "O 1.327 2.136 43.138", "O 6.016 3.070 44.748", "O 1.762 4.344 38.753", "O 2.535 5.633 46.569", "O 3.884 6.474 48.724", "O 3.007 1.284 50.965", "O 4.755 5.722 51.084", "O 6.186 2.849 42.116", "O 2.511 0.319 47.328", "O 5.833 1.802 39.702", "O 2.331 2.193 45.568", "O 5.420 4.377 48.908", "O 4.555 7.298 42.089", "O 0.367 5.742 51.118", "O 0.284 1.602 40.835", "O 7.308 3.949 39.952", "O 7.534 0.145 42.955", "O 7.276 0.865 45.517", "O 0.684 6.508 44.911", "O 0.563 0.411 50.374", "O 4.052 2.255 37.788", "O 5.886 6.787 44.441", "O 3.277 6.662 44.278", "O 2.051 4.382 44.244", "O 1.745 7.447 52.578", "O 3.181 6.122 40.163", "O 1.202 6.340 48.691", "O 6.337 2.513 47.358", "O 2.573 4.925 52.368", "O 7.455 5.490 37.846", "O -0.106 0.139 37.018", "O 1.980 7.700 41.847", "O 5.287 1.909 49.767", "O 6.484 6.713 49.357", "O -0.098 2.811 37.620", "O 3.935 3.609 39.938", "O 3.470 0.917 40.049", "O 4.681 1.091 45.947", "O 4.014 5.303 37.826", "O 3.911 7.746 36.845", "O 4.893 4.885 43.083", "O 4.521 3.218 51.947", "O 3.730 2.652 47.787"]}, "notes_on_the_results": {"warnings": ["At the interface r²SCAN puts Se 1.53 eV lower in place of O, so the main values aren't those of its lowest site.", "At the interface, the lowest site is a distorted one only at the higher density, and the lower density's values take an undistorted one.", "On one or more of the main sites, an atom beside Se bonds to one beside its copy in the next cell. A lone dopant may not be able to take that form, so any values at the lower density are the better guide.", "A form of the main sites' sort that r²SCAN puts up to 0.2 eV lower was set aside, in which an atom beside Se bonds to one beside its copy in the next cell. Where such forms were tried in a wider cell of bulk-like Si, they didn't survive.", "In r²SCAN a site about halfway to the interior of Si₀.₅Ge₀.₅ differs from the like site there by +0.17 eV, so that reference depends on its depth or its neighbours."]}, "run_times": ["r²SCAN relaxation in our DFT code, 66 runs (165 to 330 atoms): 161 to 949 s each on 16 vCPUs (AMD EPYC, Intel Xeon).", "search of the dopant's sites with the learned potential PET-MAD (165 atoms): 924 s on 16 vCPUs (AMD EPYC).", "r²SCAN single point in our DFT code, 34 runs (2 to 165 atoms): 6 to 413 s each on 16 vCPUs (AMD EPYC, Intel Xeon).", "HSE06 single point in our DFT code, 6 runs (165 atoms): 211 to 345 s each on 32 vCPUs (AMD EPYC, Intel Xeon).", "HSE06 single point in our DFT code, 9 runs (2 to 165 atoms): 6 to 245 s each on 16 vCPUs (AMD EPYC, Intel Xeon).", "r²SCAN relaxation in our DFT code, 5 runs (330 atoms): 320 to 826 s each on 32 vCPUs (AMD EPYC).", "r²SCAN single point in our DFT code, 5 runs (330 atoms): 165 to 455 s each on 32 vCPUs (AMD EPYC).", "r²SCAN band edges of a bulk crystal in our DFT code, 2 runs (8 atoms): 5 to 12 s each on 16 vCPUs (AMD EPYC).", "HSE06 band edges of a bulk crystal in our DFT code (8 atoms): 25 s on 16 vCPUs (AMD EPYC)."]}